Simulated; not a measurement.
{"formula": "CdS", "space_group": "F-43m", "property": "a dopant's or impurity's charge states, levels and formation energy", "of": {"defect": "Y on Cd's site"}, "series": ["Guests on Cd's site in CdS (F-43m)", "Y on Cd's site in different crystals"], "results": {"r²SCAN": {"method": {"name": "r²SCAN supercell at one k-point, searched from several starting structures in PBEsol, corrected for its size, and set against HSE06's band edges, with the energies of the states that are stable or nearly so from a larger supercell of 128 atoms", "program": "VASP 6.6.1 for the supercells and the alignment of the band edges, and our DFT code for the host's permittivities, gap in HSE06 and competing phases, with our own scripts for the search, the relaxations and the size correction", "known_error": "As it's run here, 16 levels of single donors were 0.12 eV from measured ones on average, or 39% of their mean depth. It gave no value for 4 more, which may be the harder ones. The tests of the method as it's run here weren't blind: the calculation, and our rules for which values count, were refined after results on those cases had been seen, though nothing was fitted to them. With earlier builds and no larger supercell, a blind test missed our pass mark on 20 donors, whose depths were 0.15 eV from measured ones on average (75% of the mean depth). Formation energies were checked only for 8 interstitial 3d metals in Si, and were 0.43 eV (16%) from measured ones on average, and mostly too low.", "formation_energies": "They are VASP's, all raised by 0.01 eV, which is our DFT code's difference from it on single points at a charge of +1, each with its own elements. That is because VASP's PAW files here are lighter."}, "values": {"host_band_gap_in_HSE06_eV": 2.11, "stable_charges": [1, 0], "further_charges_may_be_stable": true, "transition_levels": [{"charges": "+1/0", "rests_on": "a hydrogen-like model with r²SCAN's band mass", "above_valence_band_eV": 2.08, "below_conduction_band_eV": 0.03, "kind": "shallow donor"}], "formation_energy_with_fermi_level_at_valence_band_top_eV": {"+1": -0.92, "0": 1.16}, "formation_energy_with_fermi_level_in_mid_gap_eV": 0.14, "growth_for_these_energies": {"favours_the_defect": "most", "chemical_potentials_from_elements_at_0_K_eV": {"Y": -3.62, "Cd": 0.0}, "in_equilibrium_with": ["elemental Cd", "solid Y₂CdS₄ from the Materials Project"]}}, "bader_charges": {"method": "Bader's partition of r²SCAN's density in our DFT code, on VASP's structures and spins, in units of e. They are usually much smaller than formal charges.", "by_the_cell's_charge": {"+1": {"guest": 2.01, "atom_that_it_replaces": 0.94, "nearest_neighbours": [{"element": "S", "count": 4, "mean_charge": -1.09, "in_the_perfect_crystal": -0.94}]}}}, "second_code": {"method": "Our DFT code repeated the stable states in r²SCAN as single points on VASP's structures and spins, with its own PAW files and its own energies of the elements. It then searched each for a lower electronic state, with the spin free and the atoms held. The structures, the band edges, any change in a larger supercell and any hydrogen-like estimate are taken from the first calculation, so those aren't checked.", "formation_energy_from_the_elements_in_mid_gap": {"VASP_eV": -3.49, "dft_eV": -3.48, "difference_as_percent": 0.3}, "search_by_charge": {"+1": "It found no state more than 0.05 eV lower."}}}, "HSE06": {"method": {"name": "HSE06 supercell at one k-point, with the atoms relaxed from where r²SCAN left them after a search in PBEsol, and corrected for its size, with r²SCAN's changes of energy in a larger supercell of 128 atoms", "program": "Our DFT code, after the semilocal runs in VASP 6.6.1, with our own scripts for the search, the relaxations and the size correction", "known_error": "As it's run here, 19 levels of single donors were 0.10 eV from measured ones on average, or 32% of their mean depth. It gave no value for 1 more, which may be the harder ones. The tests of the method as it's run here weren't blind: the calculation, and our rules for which values count, were refined after results on those cases had been seen, though nothing was fitted to them. With an earlier build of VASP, no larger supercell and the atoms held, a blind test missed our pass mark on 20 donors, whose depths were 0.13 eV from measured ones on average (59% of the mean depth)."}, "values": {"host_band_gap_eV": 2.11, "stable_charges": [1, 0], "further_charges_may_be_stable": true, "transition_levels": [{"charges": "+1/0", "rests_on": "a hydrogen-like model with r²SCAN's band mass", "above_valence_band_eV": 2.08, "below_conduction_band_eV": 0.03, "kind": "shallow donor"}]}}, "DD-RSH-CAM": {"method": {"name": "DD-RSH-CAM supercell at one k-point, with the atoms relaxed from where r²SCAN left them after a search in PBEsol, and corrected for its size, with r²SCAN's changes of energy in a larger supercell of 128 atoms", "program": "Our DFT code, after the semilocal runs in VASP 6.6.1, with our own scripts for the search, the relaxations and the size correction", "known_error": "As it's run here, 20 levels of single donors were 0.15 eV from measured ones on average, or 50% of their mean depth, and mostly too deep. The tests of the method as it's run here weren't blind: the calculation, and our rules for which values count, were refined after results on those cases had been seen, though nothing was fitted to them. With an earlier build of VASP, no larger supercell and the atoms held, a blind test missed our pass mark on 17 donors, whose depths were 0.19 eV from measured ones on average (79% of the mean depth)."}, "values": {"host_band_gap_eV": 2.68, "stable_charges": [1, 0], "further_charges_may_be_stable": true, "transition_levels": [{"charges": "+1/0", "rests_on": "a hydrogen-like model with r²SCAN's band mass", "above_valence_band_eV": 2.65, "below_conduction_band_eV": 0.03, "kind": "shallow donor"}]}}}, "agreement": "The functionals r²SCAN, HSE06 and DD-RSH-CAM agree that this defect can turn positive (a donor level), and that it is stable at a charge of +1 and 0. A level counts here however deep it is, and needn't dope the crystal. Further charges may be stable in each. The one level that can be compared is (+1/0): r²SCAN, HSE06 and DD-RSH-CAM make it shallow by the same hydrogen-like model, and differ by under 1% of the gap. These results aren't independent: the hybrids start from r²SCAN's structures and spins, or from each other's, and try no other charge, and r²SCAN takes HSE06's band edges.", "formation_energy_from_the_elements_in_mid_gap": {"about": "The guest comes from its element at 0 K, and any atom that it replaces returns to its own, so no compound limits their chemical potentials. The Fermi level is in the middle of HSE06's gap, and each method has its own lowest charge there. The elements have r²SCAN's structures and magnetic orders in each method, but for weak moments and moves worth under 0.05 eV, and any change that r²SCAN found in a larger supercell is added in each. Unless it's noted otherwise, the r²SCAN and rev-vdW-DF2 values are VASP's, shifted by our DFT code's difference from it on single points in r²SCAN. The HSE06 value comes from the same code and supercells as its levels, with no dispersion forces. The rev-vdW-DF2 value comes from single points in VASP on r²SCAN's structures and spins, at each charge within 0.5 eV of the lowest in r²SCAN. HSE06's and rev-vdW-DF2's formation energies haven't been checked against measurements. HSE06's value rests on elemental Y, and a hybrid is poorly suited to a metal with partly filled d bands.", "r²SCAN": {"program": "VASP, shifted towards our DFT code", "charge": 1, "energy_eV": -3.48}, "HSE06": {"program": "our DFT code", "charge": 1, "energy_eV": -3.49, "by_charge_with_fermi_level_at_valence_band_top_eV": {"+1": -4.54}}, "rev-vdW-DF2": {"program": "VASP, shifted towards our DFT code", "charge": 1, "energy_eV": -3.24}, "agreement": {"on_the_sign": "they agree", "spread_eV": 0.25, "spread_as_percent_of_the_mean_size": 7}}, "explaining_quantities": {"about": "These are for the first supercell, and the charges that came out stable, except those whose energy is only an estimate. Each functional relaxes from the last one's structure, and stops once it's predicted to gain under 8 meV more (16 in r²SCAN, after its first step), so distances may be a few hundredths of an Å off its own minimum, or still the last one's. One k-point can split bonds that should be equal, by as much as 6% for a soft centre in a narrow gap, and so a splitting of that size doesn't show a real distortion. A guest's move off its site may be false too. Orbitals are Kohn–Sham ones at the supercell's one k-point, which misses the band edges, and count from that functional's own valence-band top with no correction for the cell's charge, so they aren't transition levels. The nearest atoms needn't all be bonded.", "host_band_edges_on_r²SCAN's_structure_with_the_mean_potentials_aligned": {"r²SCAN": {"valence_band_top_eV": 0.0, "conduction_band_bottom_eV": 1.53}, "HSE06": {"valence_band_top_eV": -0.39, "conduction_band_bottom_eV": 1.72}}, "host_static_permittivity_in_r²SCAN_principal_values": [9.1, 9.1, 9.1], "r²SCAN": {"moments_and_shares": "within VASP's atomic spheres", "nearest_atoms_of_the_replaced_atom_Å": {"S": [2.54, 2.54, 2.55, 2.55]}, "by_charge": {"+1": {"no_atom_moved_in_this_functional": true, "nearest_atoms_Å": {"S": [2.6, 2.6, 2.61, 2.61]}, "guest_off_its_site_Å": 0.05, "largest_move_of_a_host_atom_Å": 0.08, "the_cell's_moment_μB": 0, "highest_filled_orbital": {"eV": -0.15, "percent_on_the_guest": 0}, "lowest_empty_orbital": {"eV": 2.4, "percent_on_the_guest": 1}}}}, "HSE06": {"moments_and_shares": "Hirshfeld's and Voronoi's, in our DFT code", "nearest_atoms_of_the_replaced_atom_Å": {"S": [2.54, 2.54, 2.55, 2.55]}, "by_charge": {"+1": {"no_atom_moved_in_this_functional": true, "nearest_atoms_Å": {"S": [2.6, 2.6, 2.61, 2.61]}, "guest_off_its_site_Å": 0.05, "largest_move_of_a_host_atom_Å": 0.08, "the_cell's_moment_μB": 0, "highest_filled_orbital": {"eV": -0.17, "percent_on_the_guest": 0}, "lowest_empty_orbital": {"eV": 3.0, "percent_on_the_guest": 2}}}}, "DD-RSH-CAM": {"moments_and_shares": "Hirshfeld's and Voronoi's, in our DFT code", "nearest_atoms_of_the_replaced_atom_Å": {"S": [2.54, 2.54, 2.55, 2.55]}, "by_charge": {"+1": {"nearest_atoms_Å": {"S": [2.58, 2.58, 2.58, 2.59]}, "guest_off_its_site_Å": 0.04, "largest_move_of_a_host_atom_Å": 0.07, "the_cell's_moment_μB": 0, "highest_filled_orbital": {"eV": -0.18, "percent_on_the_guest": 0}, "lowest_empty_orbital": {"eV": 3.62, "percent_on_the_guest": 2}}}}}, "structure": {"host": {"relaxed_in": "r²SCAN", "relaxed_by": "our DFT code", "cell": {"a": 5.878}, "sites": [["Cd", "4a", 0, 0, 0], ["S", "4c", 0.25, 0.25, 0.25]], "starting_structure": "a measured one from the Crystallography Open Database"}, "defect_in_r²SCAN": {"supercell_vectors_Å": [[-8.816, 0.0, 8.816], [0.0, 8.816, 8.816], [-8.816, 8.816, 0.0]], "the_16_nearest_atoms_from_the_guest_by_charge_Å": {"+1": [["S", -1.52, -1.47, 1.51], ["S", 1.51, -1.46, -1.53], ["S", 1.49, 1.55, 1.48], ["S", -1.49, 1.54, -1.49], ["Cd", 2.98, -2.93, 0.01], ["Cd", 0.03, -2.93, 2.97], ["Cd", -2.99, -2.93, -0.03], ["Cd", -0.03, -2.93, -2.99], ["Cd", 2.97, 0.04, 2.96], ["Cd", -2.98, 0.08, 2.97], ["Cd", -2.98, 0.04, -2.98], ["Cd", 2.98, 0.09, -2.99], ["Cd", -0.03, 3.03, 2.96], ["Cd", 2.97, 3.03, -0.04], ["Cd", 0.02, 3.03, -2.98], ["Cd", -2.98, 3.03, 0.02]]}}}, "notes": {"on all the methods": ["Charges from +1 to −1 were calculated, in a supercell of 54 atoms whose images lie 12.5 Å apart. There, at one mean-value k-point, away from Γ, VASP relaxed 14 defect structures with PBEsol, and then, with r²SCAN, the best at each charge that the defect held. A relaxation stops, often at its first step in the second functional, once it is predicted to gain under 4 meV more in the first or 8 meV in the second (16 after its first step), and that gain is counted. One that runs out of steps may have up to 50 meV left. The size correction (after Kumagai and Oba) uses a static permittivity of 9.1. Of the structures in PBEsol, 4 began from random distortions, at a charge of +1. Where PBEsol left other forms near the best there, the lowest few were relaxed in r²SCAN too. That stage found no clearly lower state that is counted.", "At a charge of −1 the extra electrons spread widely from each of the search's usual starting structures that settled in PBEsol, whose conduction band lies too low. So four distorted starting structures were relaxed again at a k-point where that band lies 0.78 eV higher. None gave a settled structure with those electrons localised in the gap. A DX centre isn't ruled out.", "Only the nearest neighbours are listed, so longer bonds may be left out.", "Every value leaves out spin–orbit coupling, which in r²SCAN narrows the host's gap by 0.02 eV (1%).", "The host was relaxed with its symmetry kept. On a coarser k-mesh that both codes took, VASP's gap with the supercell's PAW files differs from our DFT code's in HSE06 by −0.006 eV (−0.3%), and in DD-RSH-CAM by +0.008 eV (+0.3%).", "DD-RSH-CAM's share of exact exchange comes from the electronic permittivity in r²SCAN, and wasn't made self-consistent. Fitted to the screening in the random-phase approximation on r²SCAN's bands, its inverse range is 1.23 Å⁻¹.", "The search can still miss a lower structure. In 91 settled defects of a random sample, twelve further random starting structures at each charge that they held lowered the least energy at some Fermi level by over 0.1 eV in 11, in r²SCAN's first supercell. The median of those falls was 0.4 eV (17% of the gap), and the largest 1.9 eV. Counting unstable charges too, 27 of 424 states fell by over 0.1 eV. This record's values include no such further random structures.", "To scale any error here, 0.1 eV is 4.7% of this crystal's gap in HSE06. The tests and other runs of ours that the methods' notes cite mostly used earlier builds of the programs."], "on r²SCAN": ["Aligned by the mean electrostatic potential, HSE06's valence-band top lies 0.39 eV below r²SCAN's, and its conduction-band bottom 0.19 eV above r²SCAN's, whose gap is 1.53 eV with the supercell's settings. Unless it is said below, a deep level stays put while those edges move, so its depth changes by that edge's shift.", "With r²SCAN, VASP also relaxed the states that are stable or nearly so in a larger supercell, of 128 atoms whose images lie 16.6 Å apart, and corrected them likewise. That changed their energies by −0.01 eV at +1. The results include those changes, while the structures are the first cell's. Any other charge takes the change of the nearest one that was repeated. Counting from the valence-band top, the first cell alone gave (+1/0) shallow, about 0.027 eV from the conduction-band bottom by a hydrogen-like model.", "The level (+1/0) is shallow: no deeper state of its electron was found by a search that began in PBEsol, and a hydrogen-like model with a calculated band mass of 0.17 free-electron masses binds it by roughly 0.027 eV.", "At a charge of +1, it has 4 S at 2.60 Å, where Cd had 4 S at 2.55 Å.", "With the Fermi level less than 0.92 eV above the valence-band top its energy is below zero, so it would form until it had pushed the Fermi level back.", "The chemical potentials rest on energies at 0 K in r²SCAN, by our DFT code, of the elements, the host and any competing phases, each relaxed within its symmetry and searched for lower magnetic states in small cells. Those phases were picked from lists of known and predicted crystals by earlier calculations and learned potentials' estimates, so one may have been missed. Unmeasured cells that seem to be only the host with a little of the guest weren't counted."], "on HSE06": ["Our DFT code then relaxed the perfect cell and two of the defect's structures in HSE06, on the same lattice. The perfect cell's atoms hardly moved. The valence-band top is the perfect cell's highest level, moved by HSE06's step from its k-point to the true top, and the gap of 2.1 eV is HSE06's by our DFT code.", "At each structure's end our DFT code searched for a lower electronic state, with the net spin free. The atoms were held in that search, so it can miss a state that is lower only once they have moved. For the states that count it found none more than 0.03 eV lower.", "With r²SCAN, VASP also relaxed the states that are stable or nearly so in a larger supercell, of 128 atoms whose images lie 16.6 Å apart, and corrected them likewise. That changed their energies by −0.01 eV at +1. HSE06 wasn't run in that cell, and its energies at those charges are given the same changes. Any other charge takes the change of the nearest one that was repeated.", "As the Fermi level rises through the gap, the defect's charge goes from +1 to 0. (+1/0) is shallow: no deeper state of its electron was found, and a hydrogen-like model with a calculated band mass of 0.17 free-electron masses binds it by roughly 0.027 eV. No negative state was found to be stable in the gap.", "Counting from the valence-band top, the study from r²SCAN's energies, in the same gap, has (+1/0) shallow, about 0.027 eV from the conduction-band bottom by a hydrogen-like model.", "At a charge of +1, it has 4 S at 2.60 Å, where Cd had 4 S at 2.55 Å.", "In HSE06 some of the charge is in a band at a charge of 0, so that state is left out.", "The defect's own relaxation in HSE06 gained 0.00 eV at +1.", "These further numbers aren't settled. A state at a charge of 0 isn't counted, since some of the charge is in a band. If it is counted, then by HSE06's own states, at +1 and 0, (+1/0) lies 0.65 eV inside the conduction band. The energy of so spread an electron depends on the cell. At its one k-point, the perfect crystal's lowest empty level lies 0.92 eV above the conduction-band bottom, and the electron gains up to 0.10 eV by exchange with itself.", "A shallow level's depth isn't the hybrid's own, since the model takes the mass and permittivity that the study in r²SCAN used."], "on DD-RSH-CAM": ["Our DFT code then relaxed the perfect cell and two of the defect's structures in DD-RSH-CAM, on the same lattice. The perfect cell's atoms hardly moved. The valence-band top is the perfect cell's highest level, moved by DD-RSH-CAM's step from its k-point to the true top, and the gap of 2.7 eV is DD-RSH-CAM's by our DFT code. DD-RSH-CAM's share of exact exchange falls from 100% at short range to 18% at long range, which is the inverse of the crystal's electronic permittivity, and is half way between at 0.4 Å.", "At each structure's end our DFT code searched for a lower electronic state, with the net spin free. The atoms were held in that search, so it can miss a state that is lower only once they have moved. For the states that count it found none more than 0.03 eV lower.", "With r²SCAN, VASP also relaxed the states that are stable or nearly so in a larger supercell, of 128 atoms whose images lie 16.6 Å apart, and corrected them likewise. That changed their energies by −0.01 eV at +1. DD-RSH-CAM wasn't run in that cell, and its energies at those charges are given the same changes. Any other charge takes the change of the nearest one that was repeated.", "As the Fermi level rises through the gap, the defect's charge goes from +1 to 0. (+1/0) is shallow: no deeper state of its electron was found, and a hydrogen-like model with a calculated band mass of 0.17 free-electron masses binds it by roughly 0.027 eV. No negative state was found to be stable in the gap.", "Counting from the valence-band top, the study from r²SCAN's energies, in HSE06's gap of 2.1 eV, has (+1/0) shallow, about 0.027 eV from the conduction-band bottom by a hydrogen-like model.", "At a charge of +1, it has 4 S at 2.58 Å, where Cd had 4 S at 2.55 Å.", "In DD-RSH-CAM some of the charge is in a band at a charge of 0, so that state is left out.", "The defect's own relaxation in DD-RSH-CAM gained 0.00 eV at +1.", "These further numbers aren't settled. A state at a charge of 0 isn't counted, since some of the charge is in a band. If it is counted, then by DD-RSH-CAM's own states, at +1 and 0, (+1/0) lies 0.49 eV inside the conduction band. The energy of so spread an electron depends on the cell. At its one k-point, the perfect crystal's lowest empty level lies 0.96 eV above the conduction-band bottom, and the electron gains up to 0.29 eV by exchange with itself.", "A shallow level's depth isn't the hybrid's own, since the model takes the mass and permittivity that the study in r²SCAN used."]}, "run_times": ["HSE06 single point, with a search for lower states, in our DFT code (54 atoms): 286 s on 8 vCPUs (Intel Xeon).", "HSE06 relaxation, with a search for lower states, in our DFT code, 3 runs (54 atoms): 79 to 364 s each on 8 vCPUs (AMD EPYC, Intel Xeon).", "HSE06 band edges of the host in our DFT code (2 atoms): 5 s on 16 vCPUs (AMD EPYC).", "DD-RSH-CAM single point, with a search for lower states, in our DFT code (54 atoms): 252 s on 8 vCPUs (AMD EPYC).", "DD-RSH-CAM relaxation, with a search for lower states, in our DFT code, 3 runs (54 atoms): 169 to 363 s each on 8 vCPUs (AMD EPYC, Intel Xeon).", "DD-RSH-CAM band edges of the host in our DFT code (2 atoms): 7 s on 16 vCPUs (AMD EPYC).", "HSE06 single point of a reference in our DFT code, 2 runs (2 atoms): 17 to 20 s each on 8 vCPUs (AMD EPYC).", "r²SCAN single point, with a search for lower states, in our DFT code, 2 runs (54 atoms): 47 to 72 s each on 8 vCPUs (AMD EPYC).", "r²SCAN single point of a reference in our DFT code, 2 runs (2 atoms): 5 to 26 s each on 8 vCPUs (AMD EPYC, Intel Xeon)."]}